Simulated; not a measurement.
{"formula": "Cd2OSe", "space_group": "I-42d", "property": "point defect", "of": {"defect": "interstitial O"}, "method": {"name": "HSE06 supercell at one k-point, with the atoms held where r²SCAN left them after a search in PBEsol, and corrected for its size", "program": "VASP 6.6.1, with our DFT code for the band gap and the permittivities, and pydefect 0.10.1 for the correction", "known_error": "This sort of defect wasn't checked systematically, but donors' levels deeper than 0.1 eV were 0.3 eV from measured ones on average, and anion vacancies' 0.5 eV."}, "notes": ["Charges from +2 to −2 were calculated, in a supercell of 48 atoms whose images lie 10.4 Å apart. There, at one mean-value k-point, away from Γ, VASP relaxed 17 defect structures with PBEsol, and then, with r²SCAN, the best at each charge that the defect held. A relaxation stops, often at its first step in the second functional, once it is predicted to gain under 4 meV more in the first or 8 meV in the second, and that gain is counted. One that runs out of steps may have up to 50 meV left. The size correction (after Kumagai and Oba) uses a static permittivity of 12.2 to 12.7 by axis, from our DFT code's perturbation theory with r²SCAN. That functional gives this crystal a direct gap of only 0.29 eV, so the permittivity is a rough one, from a coarse k-mesh that avoids the points of high symmetry.", "Only its likeliest places were calculated, so a lower one may have been missed. Only the nearest neighbours are listed, so longer bonds may be left out.", "The remaining notes are on the crystal's structure and ground state.", "The gap of an oxide of Zn, Cd, In or tetravalent Sn in r²SCAN is often half the real one."], "caution": "Some of these results are doubtful; see the notes after them.", "values": {"host_band_gap_eV": 0.84, "stable_charges": [2, 0], "further_charges_may_be_stable": true, "transition_levels": [{"charges": "+2/0", "above_valence_band_eV": 0.25, "below_conduction_band_eV": 0.58}]}, "structure": {"cell": {"a": 5.609, "c": 10.962}, "sites": [["Cd", "8d", 0.1815, 0.25, 0.125], ["O", "4a", 0, 0, 0], ["Se", "4b", 0, 0, 0.5]], "relaxed_in": "r²SCAN", "starting_structure": "a calculated one from the Alexandria database"}, "ground_state": {"method": "r²SCAN", "program": "our DFT code", "energy_above_hull_meV_per_atom": 84, "magnetic_order": "none"}, "notes_on_the_results": {"notes": ["VASP then ran HSE06 on three of the defect's structures and on the perfect cell, with the atoms held. Those are the states that were stable in r²SCAN or might become so, and the hybrid hasn't tested any other charge. The valence-band top is the perfect cell's highest level, moved by r²SCAN's step from its k-point to the true top, and the gap of 0.8 eV is HSE06's by our DFT code.", "As the Fermi level rises through the gap, the defect's charge goes from +2 to 0. (+2/0) lies 0.25 eV above the valence-band top and 0.58 eV below the conduction-band bottom. It takes more than one electron at once, but there the charge +1 lies 0.01 eV higher, so near that a negative U isn't shown. No negative state was found to be stable in the gap.", "Counting from the valence-band top, the study from r²SCAN's energies, in the same gap, has (+2/+1) at 0.08 eV; (+1/0) at 0.30 eV.", "At a charge of 0, it has 1 Se at 1.82 Å and 1 Cd at 2.18 Å. At a charge of +2, it has 2 Se at 1.85 to 2.09 Å, and 2 Se atoms have moved 0.9 to 1.2 Å off their sites.", "That near the valence-band top, and at so high a charge, (+2/0) may not lie in the gap at all, given the error of the correction for the cell's size."]}, "run_times": {"this_property": ["Our DFT code, r²SCAN single point (8 atoms, 75 k-points): 8 s on 4 vCPUs (Intel Xeon Platinum 8375C).", "Our DFT code, HSE06 single point (8 atoms, 5×5×5 k-mesh): 34 s on 16 vCPUs (AMD EPYC).", "Our DFT code, HSE06 single point with band energies (8 atoms, 5×5×5 k-mesh, bands at 3 k-points): 47 s on 16 vCPUs (AMD EPYC).", "Our DFT code, r²SCAN single point with band energies (8 atoms, 5×5×5 k-mesh, bands at 4 k-points): 7 s on 4 vCPUs (AMD EPYC).", "Our DFT code, r²SCAN DFPT permittivity and Born charges with their ground state (8 atoms, 75 k-points): 7.1 min on 4 vCPUs (Intel Xeon 6975P-C).", "Our DFT code, r²SCAN DFPT Γ-point phonons with their ground state (8 atoms, 75 k-points): 57 min on 4 vCPUs (Intel Xeon Platinum 8375C).", "pydefect, finite-size charge corrections, 18 runs: 2 to 3 s each on 4 vCPUs, summing to 39 s.", "Its runs, timed or not, include those on the perfect crystal, and the semilocal search for the defect's structures."]}}